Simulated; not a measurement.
{"formula": "InTa3O9", "space_group": "Pnma", "property": "refractive index and optical absorption", "method": {"name": "r²SCAN by independent particles, moved to HSE06's gap, without excitons, local fields, phonons or spin–orbit coupling", "program": "dft", "known_error": "In our tests on 54 crystals with direct gaps over 1.2 eV, it missed the refractive index measured below the gap by 3% on average, while Abbe numbers were about a quarter too high, and absorption near the edge was often only half the measured."}, "notes": ["The onsets share the error of HSE06's gap. In our tests on 25 oxides of early transition metals to which it gave 2 to 4 eV, HSE06 missed the measured gap, mostly an edge of absorption, by 0.4 eV on average, and was usually too wide.", "The remaining notes are on the crystal's structure and ground state.", "The gap in r²SCAN is typically 20 to 30% too narrow, by our tests."], "caution": "The crystal's structure or ground state is in some doubt; see the notes after the results.", "structure": {"cell": {"a": 6.339, "b": 7.514, "c": 12.391}, "sites": [["In", "4c", 0.0558, 0.25, 0.4648], ["Ta", "4a", 0, 0, 0], ["Ta", "8d", 0.1963, 0.0025, 0.7121], ["O", "4c", 0.1457, 0.25, 0.6578], ["O", "4c", 0.2988, 0.25, 0.2011], ["O", "4c", 0.4096, 0.25, 0.4719], ["O", "8d", 0.0077, 0.0522, 0.8424], ["O", "8d", 0.1099, 0.0399, 0.3338], ["O", "8d", 0.2043, 0.5498, 0.5358]], "relaxed_in": "r²SCAN", "starting_structure": "a calculated one from the Alexandria database"}, "values": {"refractive_index_at_long_wavelengths": 2.22, "electronic_permittivity": 4.93, "refractive_index_at_589_nm": 2.28, "refractive_index_at_589_nm_by_polarisation": {"along a": 2.29, "along b": 2.32, "along c": 2.22}, "birefringence_at_long_wavelengths": 0.085, "birefringence_at_589_nm": 0.099, "abbe_number": 28, "onset_of_direct_absorption_at_1_per_μm_eV": 4.28, "onset_above_band_gap_eV": 0.44, "onset_of_direct_absorption_at_10_per_μm_eV": 4.94, "direct_absorption_at_589_nm_per_μm": 0, "efficiency_of_an_ideal_solar_cell_0.5_μm_thick_by_direct_absorption_percent": 0.0}, "ground_state": {"method": "r²SCAN", "program": "dft", "energy_above_hull_meV_per_atom": 91, "magnetic_order": "none"}, "notes_on_the_results": {"notes": ["Every transition is moved up by 1.05 eV, which makes the least direct gap 4.05 eV, as in HSE06. The band gap in HSE06 is 3.84 eV, and without phonons nothing is absorbed between the two.", "The transition across r²SCAN's least direct gap, at Γ, is weak: its Kane energy 2|p|²/m is 0.04 eV, as a mean over polarisations (0.00 along a, 0.11 along b and 0.00 along c). The first transition at that point whose mean Kane energy is 1 eV or more lies 1.37 eV higher.", "Some polarisation reaches 1 per μm at 4.25 eV, and at 4.62 eV all of them do, a spread of 0.37 eV. By axis, it is first reached at 4.25 eV along a, 4.62 eV along b and 4.30 eV along c.", "Up to 11 eV, the mean ε₂, smoothed by 0.1 eV, has a peak of 6.9 at 6.4 eV.", "The remaining notes are on the crystal's structure and ground state.", "Another structure of this formula, one from the Materials Project in space group P2_1/m, lies 36 meV per atom below the crystal."]}, "run_times": {"this_property": ["HSE06 single point with band energies (52 atoms, 18 k-points, bands at 8 k-points): 84 s on 32 vCPUs (Intel Xeon).", "r²SCAN single point with independent-particle optics (52 atoms, 36 k-points, 18-point k-mesh for the optics, 408 bands, k·p interpolation between the k-points): 1.9 min on 16 vCPUs (Intel Xeon).", "r²SCAN single point with independent-particle optics (52 atoms, 36 k-points, 1 k-point for the optics, 136 empty bands): 49 s on 16 vCPUs (Intel Xeon).", "Together these used 89 vCPU-minutes."]}}